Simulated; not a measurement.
{"formula": "Al2SnSe4", "space_group": "I4/m", "property": "electric field gradients and quadrupole couplings", "method": {"name": "r²SCAN+rVV10", "program": "dft", "known_error": "In our tests on 74 crystals, 83 quadrupole couplings of various elements lay typically 10% from the measured ones, and within 25% four times in five, though small ones can be far off."}, "notes": ["The gradients are for atoms at rest. Vzz is the tensor's principal value of largest size. A coupling is the size of eQVzz/h, for the isotope's tabulated quadrupole moment Q (Stone, IAEA, INDC(NDS)-0833, 2021).", "Spin–orbit coupling is left out, which can move the gradients at and beside Sn. In our tests it moved some heavy elements' by next to nothing, and Bi's in Bi₂Se₃ by over half."], "caution": "The crystal's structure or ground state is in some doubt; see the notes after the results.", "values": {"sites": {"Al": {"Vzz_1e21_V_per_m2": -0.64, "asymmetry": 0.0, "Vzz_axis": "along c", "isotope": "27Al", "quadrupole_coupling_size_MHz": 2.27, "highest_NQR_line_MHz": 0.681}, "Sn": {"Vzz_1e21_V_per_m2": 30.9, "asymmetry": 0.0}, "Se": {"Vzz_1e21_V_per_m2": -5.32, "asymmetry": 0.57}}}, "structure": {"cell": {"a": 7.735, "c": 6.154}, "sites": [["Al", "4d", 0, 0.5, 0.25], ["Sn", "2a", 0, 0, 0], ["Se", "8h", 0.1808, 0.3454, 0]], "relaxed_in": "r²SCAN+rVV10", "starting_structure": "a calculated one from the Alexandria database"}, "ground_state": {"method": "r²SCAN+rVV10", "program": "dft", "energy_above_hull_meV_per_atom": 97, "magnetic_order": "none"}, "notes_on_the_results": {"notes": ["By Löwdin's projections, Al's p orbital along the axis of Vzz holds 0.55 electrons, and the two across it 0.57 each on average. These counts move charge from anions to cations, so they compare only between sites with like neighbours, and to about 0.03 electron. In our tests an imbalance of under 0.2 electron followed the gradient poorly.", "The remaining notes are on the crystal's structure and ground state.", "Another structure of this formula, one built by analogy with a form of PbAl₂Se₄, in space group Cccm, lies 69 meV per atom below the crystal.", "At its size, the gap in r²SCAN+rVV10 is typically 20 to 40% too narrow, by our tests, and can be under half the real one."]}, "run_times": {"this_property": ["r²SCAN+rVV10 single point with electric field gradients (7 atoms, 192 k-points): 9 s on 4 vCPUs (AMD EPYC).", "r²SCAN+rVV10 single point (7 atoms, 192 k-points): 12 s on 4 vCPUs (AMD EPYC).", "Together these used 84 vCPU-seconds."]}}